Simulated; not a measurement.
{"formula": "Ca2PtSi3", "space_group": "Fmmm", "property": "plasma frequency and Fermi velocity", "method": {"name": "r²SCAN", "program": "The DFT code and BoltzTraP2 26.3.1", "known_error": "In our tests on 28 metals, its plasma frequencies missed the measured ones by 13% in the median and were mostly too high, most of all in the magnets Fe and FeSn, at 1.7 and 2.6 times the measured."}, "notes": ["BoltzTraP2 interpolated the bands from 1024 irreducible k-points. The sums over the Fermi surface are at 300 K, without spin–orbit coupling. The plasma frequency is Drude's, unscreened. All electrons are taken to have one mean free path λ, which isn't calculated. Correlations that make electrons heavier are left out."], "structure": {"cell": {"a": 8.154, "b": 8.662, "c": 14.113}, "sites": [["Ca", "8f", 0.25, 0.25, 0.25], ["Ca", "8h", 0, 0.2448, 0], ["Pt", "8i", 0, 0, 0.167], ["Si", "8i", 0, 0, 0.3335], ["Si", "16n", 0.2496, 0, 0.4163]], "relaxed_in": "r²SCAN", "starting_structure": "a calculated one from the Open Quantum Materials Database"}, "values": {"plasma_frequency_eV": 3.2, "rms_fermi_velocity_1e5_m_per_s": 4.95, "resistivity_times_mean_free_path_1e-16_ohm_m2": 25.0, "lowest_plasma_frequency_eV": 2.16, "highest_plasma_frequency_eV": 3.77, "resistivity_times_mean_free_path_along_best_axis_1e-16_ohm_m2": 18.4, "resistivity_times_mean_free_path_along_worst_axis_1e-16_ohm_m2": 49.9}, "ground_state": {"method": "r²SCAN", "program": "dft", "energy_above_hull_meV_per_atom": 7, "magnetic_order": "none"}, "notes_on_the_results": {"notes": ["The plasma frequency is 3.77 eV along c, 3.44 along a and 2.16 along b, with a root mean square of 3.20. On their own k-mesh, these sums have 0.33 states per eV and atom at the Fermi level.", "The resistivity times λ is 18.4 × 10⁻¹⁶ Ω m² along c, 22.1 along a and 49.9 along b, with a harmonic mean of 25.0.", "The remaining notes are on the crystal's structure and ground state.", "The crystal lies 7 meV per atom above another structure of this formula, one built by analogy with a form of Ca₂PtGe₃, in space group P6/mmm."]}, "run_times": {"this_property": ["r²SCAN single point with band energies, 7 runs (12 atoms, 192 k-points): from 11 s (bands at 62 k-points) to 35 s (bands at 1,024 k-points) on 16 vCPUs (AMD EPYC), summing to 2.4 min.", "BoltzTraP2, band interpolation and Boltzmann transport, 4 runs (12 atoms, 6 bands): from 3 s (62 irreducible k-points) to 6 s (1,024 irreducible k-points) on 4 vCPUs (AMD EPYC), summing to 17 s.", "Together these used 40 vCPU-minutes."]}}